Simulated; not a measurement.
{"formula": "Tl4Ce3S8", "space_group": "R-3m", "property": "refractive index and optical absorption", "method": {"name": "r²SCAN+rVV10 by independent particles, moved to HSE06's gap, without excitons, local fields, phonons or spin–orbit coupling", "program": "dft", "known_error": "In our tests on 54 crystals with direct gaps over 1.2 eV, it missed the refractive index measured below the gap by 3% on average, while Abbe numbers were about a quarter too high, and absorption near the edge was often only half the measured."}, "notes": ["The onsets share the error of HSE06's gap. In our three tests on gaps that end in an empty f level, HSE06 without spin–orbit coupling lay 0 to 1.1 eV above the measured optical gap.", "Coordinates of k are in the reciprocal axes of the conventional cell.", "The remaining notes are on the crystal's structure and ground state.", "r²SCAN leaves the 4f electron of trivalent Ce at the Fermi level, which can make an insulator a metal. A partly filled 4f shell has several states in r²SCAN, and a calculation can end in one that is up to 0.1 eV per atom above the lowest.", "The ground state's two gaps alone don't show whether spin–orbit coupling has inverted the bands.", "With spin–orbit coupling a gap in r²SCAN+rVV10 is usually too narrow, unless the bands are inverted, so it needn't be nearer the real one than the gap without."], "caution": "Some of these results are doubtful; see the notes after them.", "values": {"refractive_index_at_long_wavelengths": 2.79, "electronic_permittivity": 7.8, "refractive_index_at_589_nm": 3.05, "refractive_index_at_589_nm_by_polarisation": {"across c": 3.06, "along c": 3.03}, "birefringence_at_long_wavelengths": 0.0, "birefringence_at_589_nm": 0.033, "abbe_number": null, "onset_of_direct_absorption_at_1_per_μm_eV": 0.98, "onset_above_band_gap_eV": 0.09, "onset_of_direct_absorption_at_10_per_μm_eV": 1.99, "direct_absorption_at_589_nm_per_μm": 12, "efficiency_of_an_ideal_solar_cell_0.5_μm_thick_by_direct_absorption_percent": 26.9}, "structure": {"cell": {"a": 8.295, "c": 23.043}, "sites": [["Tl", "3a", 0, 0, 0], ["Tl", "3b", 0, 0, 0.5], ["Tl", "6c", 0, 0, 0.3592], ["Ce", "9d", 0.5, 0, 0.5], ["S", "6c", 0, 0, 0.2268], ["S", "18h", 0.1504, 0.8496, 0.1016]], "relaxed_in": "r²SCAN+rVV10", "starting_structure": "a calculated one from the Alexandria database"}, "ground_state": {"method": "r²SCAN+rVV10", "program": "dft", "energy_above_hull_meV_per_atom": 133, "magnetic_order": "none"}, "notes_on_the_results": {"notes": ["Every transition is moved up by 0.64 eV, which makes the least direct gap 0.97 eV, as in HSE06. The band gap in HSE06 is 0.90 eV, and without phonons nothing is absorbed between the two.", "The transition across r²SCAN+rVV10's least direct gap, at the zone-boundary point k = (0, 0.5, 1), is forbidden or nearly so: its Kane energy 2|p|²/m is under 0.01 eV. No transition at that point up to 3.0 eV higher has a mean Kane energy of 1 eV.", "Some polarisation reaches 1 per μm at 0.98 eV, and at 1.06 eV all of them do, a spread of 0.08 eV. By axis, it is first reached at 0.98 eV across c and 1.06 eV along c.", "Up to 8 eV, the mean ε₂, smoothed by 0.1 eV, has peaks of 4.9 at 2.7 eV and 10 at 4.8 eV.", "Light of 589 nm lies above the direct gap, so the index there is the real part of a complex one, which we haven't tested and which can change fast with the wavelength. The mean index doesn't rise from 656 nm to 486, where it is 3.10 and 2.95, so it has no Abbe number.", "Sunlight (AM1.5G) offers 52.1 mA/cm² above the band gap of 0.90 eV, of which a film 500 nm thick on a mirror, with no reflection at its front, absorbs 48.0 by direct transitions. With only the radiative loss of a perfect absorber with that gap, a film's efficiency would be 26.9%. That is as uncertain as the absorption near the edge.", "The shift exceeds the gap that it corrects, so the strength of the absorption near the edge is uncertain. If p, d or f levels of Tl form a band edge, spin–orbit coupling mixes them, which can brighten a weak or forbidden transition, though not one that parity forbids, and can shrink the spread between polarisations. r²SCAN+rVV10 misplaces the f levels of Ce, so the transitions from or to them are unreliable.", "Spin–orbit coupling, which is left out, narrows the least direct gap by 0.10 eV, and may move the onsets by as much.", "The remaining notes are on the crystal's structure and ground state.", "In r²SCAN+rVV10, a gap as narrow as this crystal's is often half the real one, or less.", "Its Ce comes out tetravalent, with no moment, which is doubtful in a compound without N, O, F or Cl: in our tests Ce was trivalent in all 30 such compounds that had a gap and a measured structure, though most of their formulas ask for that. So the real crystal, if it exists, may have moments on Ce, and then a narrower gap or none, whatever the method's usual error."]}, "run_times": {"this_property": ["HSE06 single point with band energies (15 atoms, 50 k-points, bands at 2 k-points): 3.1 min on 16 vCPUs (Intel Xeon).", "HSE06 single point (15 atoms, 50 k-points): 2.4 min on 16 vCPUs (Intel Xeon).", "r²SCAN+rVV10 single point with independent-particle optics (15 atoms, 108 k-points, 184 bands, k·p interpolation between the k-points): 45 s on 4 vCPUs (AMD EPYC).", "r²SCAN+rVV10 single point with independent-particle optics (15 atoms, 108 k-points, 1 k-point for the optics, 56 empty bands): 33 s on 4 vCPUs (AMD EPYC).", "Together these used 93 vCPU-minutes."]}}